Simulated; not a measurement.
{"formula": "La2Hf2O5S2", "space_group": "I4/mmm", "property": "infrared spectrum", "method": {"name": "r²SCAN, from the harmonic vibrations at Γ and the Born charges", "program": "dft", "known_error": "In our tests of r²SCAN on 200 measured infrared and Raman lines of 41 crystals, half of the frequencies were within 1.6% and nine in ten within 7%, soft ones worst, but no intensity was compared with a measurement."}, "notes": ["By symmetry, the optical modes are 4A1g + B1g + 5Eg, seen in Raman spectra alone; 4A2u + 5Eu, seen in infrared spectra alone; and B2u, seen in neither.", "Only a few kinds of bond are examined in naming a mode's motion, so it may also stretch others.", "The lines are at their harmonic, transverse frequencies. Stability away from Γ wasn't calculated. Intensities are areas, averaged over directions and for a mole of the formula as it's written. A relative one has the largest as 100, and is null where symmetry forbids the line. Brackets give the direction of the field that is absorbed. Only the main shares of the kinetic energy are given.", "The values leave out spin–orbit coupling.", "The remaining notes are on the crystal's structure and ground state.", "The gap in r²SCAN is typically 20 to 30% too narrow, by our tests."], "caution": "Some of these results are doubtful; see the notes after them.", "values": {"infrared_active_lines": 9, "strongest_line_cm-1": 267, "its_intensity_km_per_mol": 2975, "total_intensity_km_per_mol": 12062, "highest_polar_longitudinal_frequency_cm-1": 962, "lines": [{"frequency_cm-1": 49, "symmetry": "Eg", "relative_intensity": null, "raman_active": true, "kinetic_energy": "Hf 51%, La 36%"}, {"frequency_cm-1": 112, "symmetry": "Eu (⊥ c)", "relative_intensity": 0, "raman_active": false, "kinetic_energy": "La 47%, Hf 40%"}, {"frequency_cm-1": 120, "symmetry": "Eg", "relative_intensity": null, "raman_active": true, "kinetic_energy": "La 55%, Hf 39%"}, {"frequency_cm-1": 124, "symmetry": "A1g", "relative_intensity": null, "raman_active": true, "kinetic_energy": "La 83%"}, {"frequency_cm-1": 135, "symmetry": "A2u (∥ c)", "relative_intensity": 1, "raman_active": false, "kinetic_energy": "Hf 46%, La 40%"}, {"frequency_cm-1": 198, "symmetry": "Eu (⊥ c)", "relative_intensity": 0, "raman_active": false, "kinetic_energy": "O 96%"}, {"frequency_cm-1": 216, "symmetry": "Eu (⊥ c)", "relative_intensity": 55, "raman_active": false, "kinetic_energy": "S 83%, La 17%"}, {"frequency_cm-1": 221, "symmetry": "A1g", "relative_intensity": null, "raman_active": true, "kinetic_energy": "Hf 83%"}, {"frequency_cm-1": 230, "symmetry": "A2u (∥ c)", "relative_intensity": 38, "raman_active": false, "kinetic_energy": "S 67%, La 24%"}, {"frequency_cm-1": 235, "symmetry": "Eg", "relative_intensity": null, "raman_active": true, "kinetic_energy": "S 89%"}, {"frequency_cm-1": 266, "symmetry": "Eg", "relative_intensity": null, "raman_active": true, "kinetic_energy": "O 90%"}, {"frequency_cm-1": 267, "symmetry": "Eu (⊥ c)", "relative_intensity": 100, "raman_active": false, "kinetic_energy": "O 90%"}, {"frequency_cm-1": 269, "symmetry": "A1g", "relative_intensity": null, "raman_active": true, "kinetic_energy": "S 96%"}, {"frequency_cm-1": 298, "symmetry": "B2u", "relative_intensity": null, "raman_active": false, "kinetic_energy": "O 100%"}, {"frequency_cm-1": 303, "symmetry": "B1g", "relative_intensity": null, "raman_active": true, "kinetic_energy": "O 100%"}, {"frequency_cm-1": 412, "symmetry": "A2u (∥ c)", "relative_intensity": 29, "raman_active": false, "kinetic_energy": "O 84%"}, {"frequency_cm-1": 485, "symmetry": "A1g", "relative_intensity": null, "raman_active": true, "kinetic_energy": "O 87%"}, {"frequency_cm-1": 528, "symmetry": "Eu (⊥ c)", "relative_intensity": 93, "raman_active": false, "kinetic_energy": "O 98%", "motion": "stretches Hf–O"}, {"frequency_cm-1": 529, "symmetry": "Eg", "relative_intensity": null, "raman_active": true, "kinetic_energy": "O 98%", "motion": "stretches Hf–O"}, {"frequency_cm-1": 868, "symmetry": "A2u (∥ c)", "relative_intensity": 89, "raman_active": false, "kinetic_energy": "O 96%", "motion": "stretches Hf–O"}]}, "structure": {"cell": {"a": 4.028, "c": 24.096}, "sites": [["La", "4e", 0, 0, 0.33], ["Hf", "4e", 0, 0, 0.0803], ["O", "2a", 0, 0, 0], ["O", "8g", 0, 0.5, 0.1019], ["S", "4e", 0, 0, 0.204]], "relaxed_in": "r²SCAN", "starting_structure": "a calculated one, made by putting other elements into a structure from the Materials Project or the Crystallography Open Database and relaxing it with the learned potential PET-OMat"}, "ground_state": {"method": "r²SCAN", "program": "dft", "energy_above_hull_meV_per_atom": 0, "magnetic_order": "none"}, "notes_on_the_results": {"notes": ["The second strongest line, at 528 cm⁻¹, is 93% as strong as the strongest, so a small error could make them change places.", "The Born charges, as means over directions and each element's atoms, are 3.87 for La, 5.49 for Hf, −2.77 for O and −2.42 for S. A line's dipole needn't follow from the mean Born charges, since their principal values run from −6.94 to −0.89 for O."]}, "run_times": {"this_property": ["r²SCAN DFPT Γ-point phonons, permittivity and Born charges with their ground state (11 atoms, 100 k-points, further k-points of its own for the field's response): 35 s on 16 vCPUs (AMD EPYC)."]}}